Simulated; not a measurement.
{"formula": "C17H12F4O", "space_group": "P-1", "property": "relaxed structure and formation energy", "method": {"name": "r²SCAN+rVV10", "program": "dft", "known_error": "On molecular and organic crystals with hydrogen in our tests, none with a Hubbard U, it put 14 formation energies 0.1 eV per atom below their measured enthalpies, and made volumes 5% too small, on average. Its competing phases and elements may have used any of our builds. Put on one zero, their energies agreed within 0.13 meV per atom in nine of ten, but about one magnetic run in fifty ended in another state."}, "notes": ["The hull is built from a list of measured and predicted phases of these elements, in the same method. Most of those were relaxed by a learned potential and then loosely by DFT, which in a few left the potential's cell as it was.", "The formation energy leaves out zero-point energy, which matters with so much hydrogen.", "The cohesive energy is relative to free atoms, and not to free molecules.", "An organic compound can lie far above the hull and still keep, since its bonds change only over high barriers.", "The groups are judged by their atoms' distances, and leave out bonds to metals.", "A label such as C1 counts that element's sites, in the structure's order.", "The formation energy is relative to graphite, H₂ molecules, O₂ molecules and F₂ molecules.", "Our list of phases has no other structure of this formula, so none was compared.", "In a crystal of molecules, the gap in r²SCAN+rVV10 was typically 35 to 45% narrower than by G₀W₀ in our tests."], "structure": {"cell": {"a": 7.546, "b": 8.445, "c": 11.033, "alpha": 98.39, "beta": 109.24, "gamma": 91.38}, "sites": [["C", "2i", 0.0512, 0.2751, 0.0632], ["C", "2i", 0.0994, 0.1127, 0.6522], ["C", "2i", 0.1119, 0.3183, 0.9653], ["C", "2i", 0.1154, 0.3608, 0.1881], ["C", "2i", 0.1312, 0.265, 0.601], ["C", "2i", 0.1621, 0.134, 0.7985], ["C", "2i", 0.2404, 0.4523, -0.0012], ["C", "2i", 0.245, 0.495, 0.2227], ["C", "2i", 0.3035, 0.5385, 0.1232], ["C", "2i", 0.3102, 0.5839, 0.3489], ["C", "2i", 0.3597, 0.7149, 0.6795], ["C", "2i", 0.3637, 0.0324, 0.259], ["C", "2i", 0.3677, 0.6611, 0.4576], ["C", "2i", 0.4244, 0.8045, 0.8036], ["C", "2i", 0.4266, 0.1219, 0.3831], ["C", "2i", 0.4334, 0.7512, 0.5844], ["C", "2i", 0.4383, 0.0691, 0.1656], ["H", "2i", 0.0498, 0.9307, 0.3868], ["H", "2i", 0.0571, 0.362, 0.6346], ["H", "2i", 0.0794, 0.2457, 0.4948], ["H", "2i", 0.1507, 0.0204, 0.8326], ["H", "2i", 0.1767, 0.016, 0.6208], ["H", "2i", 0.2811, 0.304, 0.634], ["H", "2i", 0.2528, 0.6164, 0.655], ["H", "2i", 0.2564, 0.9342, 0.2347], ["H", "2i", 0.3068, 0.1874, 0.8428], ["H", "2i", 0.3687, 0.0954, 0.4563], ["H", "2i", 0.3672, 0.7753, 0.8764], ["H", "2i", 0.3884, -0.001, 0.0687], ["O", "2i", 0.0382, 0.2411, 0.8419], ["F", "2i", 0.0497, 0.3141, 0.2767], ["F", "2i", 0.0756, 0.8502, 0.9655], ["F", "2i", 0.2953, 0.5028, 0.9063], ["F", "2i", 0.4179, 0.6709, 0.1476]], "relaxed_in": "r²SCAN+rVV10", "before_relaxation": {"source": "a measured one from the Crystallography Open Database", "space_group": "P-1", "cell": {"a": 7.752, "b": 8.652, "c": 11.119, "alpha": 98.57, "beta": 108.81, "gamma": 92.06}, "sites": [["C", "2i", 0.0558, 0.2802, 0.0657], ["C", "2i", 0.0967, 0.1158, 0.656], ["C", "2i", 0.1144, 0.324, 0.9685], ["C", "2i", 0.1194, 0.3641, 0.1903], ["C", "2i", 0.1293, 0.263, 0.603], ["C", "2i", 0.1599, 0.1408, 0.8019], ["C", "2i", 0.2401, 0.4557, 0.0023], ["C", "2i", 0.2459, 0.4957, 0.225], ["C", "2i", 0.3032, 0.5393, 0.1264], ["C", "2i", 0.3115, 0.5841, 0.3527], ["C", "2i", 0.3633, 0.7172, 0.6823], ["C", "2i", 0.3659, 0.0345, 0.2599], ["C", "2i", 0.368, 0.6597, 0.4594], ["C", "2i", 0.4283, 0.8073, 0.8055], ["C", "2i", 0.429, 0.1243, 0.3831], ["C", "2i", 0.4346, 0.7513, 0.587], ["C", "2i", 0.4372, 0.0688, 0.1659], ["H", "2i", 0.032, 0.923, 0.3764], ["H", "2i", 0.065, 0.352, 0.6302], ["H", "2i", 0.086, 0.241, 0.5055], ["H", "2i", 0.148, 0.0439, 0.834], ["H", "2i", 0.166, 0.032, 0.6297], ["H", "2i", 0.258, 0.298, 0.6321], ["H", "2i", 0.27, 0.6323, 0.6617], ["H", "2i", 0.271, 0.949, 0.2401], ["H", "2i", 0.288, 0.1857, 0.8396], ["H", "2i", 0.378, 0.103, 0.4483], ["H", "2i", 0.379, 0.7811, 0.871], ["H", "2i", 0.392, 0.0047, 0.0806], ["O", "2i", 0.0415, 0.2482, 0.8444], ["F", "2i", 0.0555, 0.3172, 0.2791], ["F", "2i", 0.0683, 0.8441, 0.9628], ["F", "2i", 0.2954, 0.5061, 0.9105], ["F", "2i", 0.4187, 0.6687, 0.1519]]}}, "values": {"formation_energy_eV_per_atom": -0.238, "energy_above_hull_meV_per_atom": 318, "cohesive_energy_eV_per_atom": 5.1, "band_gap_eV": 2.81, "gap_is_direct": false, "least_direct_gap_eV": 2.86, "density_g_per_cm3": 1.56, "volume_Å3_per_atom": 9.63, "magnetic_order": "none", "covalent_groups_of_non_metals_per_formula_unit": {"C17H12F4O": 1}, "dimensions_of_bonding": 0, "is_polar": false, "nearest_neighbours_Å": {"C–H": 1.08, "C–C": 1.21, "C–F": 1.33, "C–O": 1.35}, "neighbours": {"C1, C4, C7 and C9": "1 F at 1.33 to 1.34 Å and 2 C at 1.38 to 1.40 Å", "C2": "2 H at 1.10 Å (107° apart) and 2 C at 1.51 and 1.52 Å (C–C–C 113°)", "C3": "1 O at 1.35 Å and 2 C at 1.39 and 1.40 Å", "C5": "3 H at 1.09 Å and 1 C at 1.52 Å", "C6": "2 H at 1.09 Å (109° apart), 1 O at 1.46 Å and 1 C at 1.51 Å (O–C–C 108°)", "C8 and C16": "3 C at 1.40 to 1.41 Å", "C10 and C13": "2 C (1 at 1.21 and 1 at 1.40 to 1.41 Å) (179 to 180° apart)", "C11, C12, C14, C15 and C17": "1 H at 1.08 Å and 2 C at 1.39 to 1.41 Å (C–C–C 120°)", "H1, H2, H3, H4, H5, H6, H7, H8, H9, H10, H11 and H12": "1 C at 1.08 to 1.10 Å", "O": "2 C at 1.35 and 1.46 Å (115° apart)", "F1, F2, F3 and F4": "1 C at 1.33 to 1.34 Å"}, "lowest_mixture_of_other_formulas": [{"formula": "C", "share_of_atoms": 0.456}, {"formula": "(H3O)(HF)3F", "space_group": "P-1", "share_of_atoms": 0.324, "formation_energy_eV_per_atom": -1.541, "structure_is_from": "the Materials Project"}, {"formula": "CH4", "space_group": "I-43m", "share_of_atoms": 0.221, "formation_energy_eV_per_atom": -0.258, "structure_is_from": "the Materials Project"}], "energy_above_that_mixture_meV_per_atom": 318}, "measured": ["Measured at 120 K: a = 7.752 Å, b = 8.652 Å, c = 11.119 Å, α = 98.57°, β = 108.81° and γ = 92.06° (Smith et al., Journal of Materials Chemistry, 2004; COD 7204772). The relaxed volume is 5.8% smaller. In the measured cell, the relaxed fractional coordinates put every atom but H within 0.08 Å of its measured place, and every H within 0.21 Å. A measured place of H is often rough, above all where it was found with X-rays, which hardly see H and put it too near the atom that it is bonded to."], "notes_on_the_results": {"notes": ["DFT reaches this structure both by itself and after a learned potential has taken the relaxation's first steps. No distortion of lower symmetry was looked for, except any that an order of spins or orbitals brings, so the crystal may be unstable against one.", "Its volume ends 6% smaller than in the measured structure from which it began. The calculation leaves out thermal and zero-point expansion.", "The strongest bonds, judged by their lengths, form separate C₁₇H₁₂OF₄ groups, and the shortest contact between those is H–F at 2.34 Å. Between atoms other than H it is F–F at 2.82 Å.", "No moments survive from a start with parallel spins.", "The band gap is indirect, from the zone-boundary point k = (0.5, 0, 0) to the zone-boundary point k = (0.5, 0.5, −0.5). The least direct gap lies at a point near k = (0.5, 0.08, −0.08). Here k is in the reciprocal axes of the conventional cell."]}, "run_times": {"relaxation_and_ground_state": ["The learned potential PET-MAD, first guess at the structure, which DFT may not use (68 atoms): 40 s on 4 vCPUs (Intel Xeon).", "r²SCAN+rVV10 single point, 2 runs (68 atoms, 12 k-points, spin-polarised): 11 to 24 s each on 16 vCPUs.", "r²SCAN+rVV10 relaxation, 5 runs (68 atoms): from 17 s (18 k-points, 2 steps) to 52 s (12 k-points, 10 steps) on 16 vCPUs, summing to 2.8 min.", "r²SCAN+rVV10 single point with band energies, 3 runs (68 atoms, 18 k-points): from 11 s (bands at 38 k-points) to 25 s (bands at 77 k-points) on 16 vCPUs (AMD EPYC), summing to 59 s.", "Together these used 72 vCPU-minutes."]}}